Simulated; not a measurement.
{"formula": "CsGaBiH", "space_group": "P3m1", "property": "effective masses", "method": {"name": "r²SCAN+rVV10 without spin–orbit coupling or phonons, as the bare bands' conductivity masses, averaged over each edge's carriers at 300 K", "program": "The DFT code and BoltzTraP2 26.3.1", "known_error": "In our tests on two lead chalcogenides, of whose gaps spin–orbit coupling takes much, masses without it were about four times the measured ones or more."}, "notes": ["A carrier's mass is the harmonic mean over directions.", "The distance to the next band is the least at one k-point, among the states within 0.1 eV of the edge.", "Spin–orbit coupling splits a degenerate valence top, and can make the holes' density-of-states mass lighter.", "The remaining notes are on the crystal's structure and ground state.", "Without spin–orbit coupling, the gap in r²SCAN+rVV10 of a compound of Pb, Bi or Po can be far wider than the real one, as it is in PbTe and Bi₂Te₃.", "With spin–orbit coupling a gap in r²SCAN+rVV10 is usually too narrow, so it needn't be nearer the real one than the gap without."], "caution": "Some of these results are doubtful; see the notes after them.", "structure": {"cell": {"a": 4.538, "c": 6.562}, "sites": [["Cs", "1a", 0, 0, 0], ["Ga", "1b", "1/3", "2/3", 0.4065], ["Bi", "1c", "2/3", "1/3", 0.5492], ["H", "1b", "1/3", "2/3", 0.1589]], "relaxed_in": "r²SCAN+rVV10", "starting_structure": "a calculated one from the Alexandria database"}, "values": {"electron_mass_mₑ": 0.022, "electron_masses_by_direction_mₑ": {"in the ab plane": 0.015, "along c": 0.54}, "electron_density_of_states_mass_mₑ": 0.042, "effective_density_of_conduction_states_at_300_K_per_cm3": 2.1e+17, "conduction_bottom_at": "A", "distance_to_the_next_conduction_band_eV": 2.84, "hole_mass_mₑ": 0.37, "hole_masses_by_direction_mₑ": {"in the ab plane": 0.25, "along c": 8.5}, "hole_density_of_states_mass_mₑ": 1.1, "effective_density_of_valence_states_at_300_K_per_cm3": 2.9e+19, "valence_top_at": "A", "distance_to_the_next_valence_band_eV": 0.0}, "ground_state": {"method": "r²SCAN+rVV10", "program": "dft", "energy_above_hull_meV_per_atom": 0, "magnetic_order": "none"}, "notes_on_the_results": {"notes": ["Spin–orbit coupling, which is left out, takes much of HSE06's gap, so the real masses may be far from these, and even several times lighter.", "Two bands meet at the valence top, to within 5 meV.", "With spin–orbit coupling HSE06 leaves little or no gap, so the real crystal may be a semimetal without these band edges."]}, "run_times": {"this_property": ["r²SCAN+rVV10 single point with band energies, 4 runs (4 atoms, 240 k-points): from 5 s (bands at 62 k-points) to 16 s (bands at 72 k-points) on 4 vCPUs (Intel Xeon), summing to 37 s.", "r²SCAN+rVV10 single point with band energies, 2 runs (4 atoms, 240 k-points, bands at 320 k-points): 7 to 9 s each on 16 vCPUs (Intel Xeon).", "BoltzTraP2, band interpolation and Boltzmann transport (4 atoms, 3 bands, 451 irreducible k-points): 29 s on 4 vCPUs (AMD EPYC).", "Together these used 8.7 vCPU-minutes."]}}